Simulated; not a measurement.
{"formula": "Ti2MnNiRh2Al2", "space_group": "P-4m2", "property": "a calculation that gave no result", "of": {"calculation": "magnetocrystalline anisotropy", "settings": {"functional": "r2SCAN", "self-consistent": false}}, "method": {"name": "magnetocrystalline anisotropy, for the crystal as relaxed in r²SCAN", "program": "dft"}, "caution": "The crystal's structure or ground state is in some doubt; see the notes after the results.", "structure": {"cell": {"a": 4.195, "c": 6.02}, "sites": [["Ti", "2g", 0, 0.5, 0.2412], ["Mn", "1a", 0, 0, 0], ["Ni", "1c", 0.5, 0.5, 0.5], ["Rh", "1b", 0.5, 0.5, 0], ["Rh", "1d", 0, 0, 0.5], ["Al", "2g", 0, 0.5, 0.7517]], "relaxed_in": "r²SCAN", "starting_structure": "a calculated one from the Open Quantum Materials Database"}, "ground_state": {"method": "r²SCAN", "program": "dft", "energy_above_hull_meV_per_atom": 0, "magnetic_order": "ferrimagnetic", "kind_of_order_is_decided_in_this_method": false}, "notes_on_the_results": {"notes": ["The anisotropy is not settled, since its moments vanish in this functional.", "The remaining notes are on the crystal's structure and ground state.", "DFT often gives a metal weak moments that the real one lacks, so this one's may not be real."]}, "run_times": {"this_calculation": ["r²SCAN single point with force-theorem magnetic anisotropy, stopped by an error, 3 runs (8 atoms, 432 k-points, spin-polarised): 65 s to 2.1 min each on 16 vCPUs (AMD EPYC), summing to 5.2 min."]}}